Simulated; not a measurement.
{"formula": "ThO2", "space_group": "Fm-3m", "property": "orbital make-up of the electronic states", "method": {"name": "r²SCAN, with Löwdin's projections of the states", "program": "our DFT code", "known_error": "In our tests on 61 crystals, our DFT code and VASP agreed within 0.05 eV on a centre and 1 point on a share nine times in ten, but another choice of orbitals often changes a share by 10 to 60% of itself, and typically moves a centre by 0.1 eV, or by 0.3 for an early metal's d and 0.7 for a metal's p."}, "notes": ["Our DFT code projects the states on free atoms' orbitals, made orthogonal by Löwdin's method, and our own script averages over energy, so counts and shares are approximate.", "A shell's centre is the mean energy of the middle 80% of its filled states, over all its element's atoms, and its marks are the means around their 10% and 90% points. Its count includes its share of the bonds, so a formally empty shell has one too.", "What a shell has below the lowest energy that is counted, as in the 2s bands of N, O and F, is left out, so its count can be short.", "Energies are from the valence-band top, and states are counted down to −12 eV. A shell may have gaps between its marks, so its centre is a mean and needn't be a level. Weight in a distant band can pull a mark far out, and the centre too.", "The shares of the highest filled and the lowest empty state are means over any states that are degenerate with them. Those within 0.3 eV can differ, since a flatter band nearby can outweigh that state.", "In reality the 5f states of Th are much changed by spin–orbit coupling and by correlation, which are left out, so their figures are only a rough guide.", "The rest of the states lies in shells that aren't named, such as most elements' outer s, or in no orbital, as between the atoms. Most metals' empty p shells aren't projected on, so their neighbours' counts and shares take in part of that weight.", "The d shell of Th is wide enough to take in part of the neighbours' states, so its weight in the filled states can be too high.", "The f shell of Th is empty in the free atom, so its count is mixed in from other states, and its weight in the filled states depends much on the projection.", "r²SCAN puts the empty f levels of Th too low, so their share of the lowest empty states can be too high.", "These states are calculated without spin–orbit coupling, which would split Th 5f and Th 6d.", "The remaining notes are on the crystal's structure and ground state.", "The gap in r²SCAN is typically 20 to 30% too narrow, by our tests."], "structure": {"cell": {"a": 5.602}, "sites": [["Th", "4a", 0, 0, 0], ["O", "8c", 0.25, 0.25, 0.25]], "relaxed_in": "r²SCAN", "starting_structure": "a measured one from the Crystallography Open Database"}, "values": {"filled_shells": {"Th 6d": {"electrons_per_atom": 1.3, "centre_eV": -2.48, "lower_mark_eV": -3.4, "upper_mark_eV": -1.1}, "Th 5f": {"electrons_per_atom": 0.6, "centre_eV": -1.19, "lower_mark_eV": -2.6, "upper_mark_eV": -0.4}, "O 2p": {"electrons_per_atom": 4.7, "centre_eV": -1.57, "lower_mark_eV": -3.1, "upper_mark_eV": -0.3}}, "shares_within_0.3_eV_of_the_valence_band_top_percent": {"O 2p": 89, "Th 5f": 5, "Th 6d": 1, "the rest": 5}, "shares_within_0.3_eV_of_the_conduction_band_bottom_percent": {"Th 5f": 57, "Th 6d": 32, "O 2p": 8, "the rest": 3}, "shares_of_the_highest_filled_state_percent": {"O 2p": 90, "Th 5f": 4, "the rest": 5}, "shares_of_the_lowest_empty_state_percent": {"Th 5f": 51, "Th 6d": 38, "O 2p": 8, "the rest": 3}}, "ground_state": {"method": "r²SCAN", "program": "our DFT code", "energy_above_hull_meV_per_atom": 0, "magnetic_order": "none"}, "run_times": {"this_property": ["Our DFT code, r²SCAN single point with density of states (3 atoms, 8×8×8 k-mesh, 17×17×17 k-mesh for the density of states): 4 s on 4 vCPUs (AMD EPYC)."]}}